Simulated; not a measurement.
{"formula": "FeSO4", "space_group": "Cmcm", "property": "surface energy and band edges", "of": {"face": "(1 1 2)", "termination": "O, with O at 0.92 Å beneath it as cut"}, "method": {"name": "r²SCAN+U (U = 2.5 eV on Fe) on a slab", "program": "dft", "known_error": "Magnets with a gap are untested, and on ten faces of other crystals ionisation energies were on average 0.8 eV too low in r²SCAN and 0.4 eV off in HSE06, and up to 1.7 and 1.1 too low. No slab in those tests had a U."}, "notes": ["Those differ slightly, which adds to the error of any difference between the runs, and can by itself fail a check.", "The slab was started in the crystal's magnetic order, and no other was tried at the face.", "The band edges are the crystal's own, and leave out the face's states in the gap.", "The moments are sizes, for each element's outermost atoms, however deep those lie. Each is within a sphere whose radius is about 0.4 of its atom's shortest bond, so a change in that bond at the face changes the value by that alone.", "The cut isn't flat, but goes round some atoms.", "The cut breaks 11.4 Fe–O (2.04 to 2.20 Å) bonds per nm², for the two new faces together.", "The slab is bare and stoichiometric. A learned potential (PET-OMat) chose its cut and starting positions, from which r²SCAN+U relaxed it, with its middle held. A reconstruction may have been missed.", "The remaining notes are on the crystal's structure and ground state.", "In our tests on oxides, the gap in r²SCAN with a U missed measured ones by 0.5 eV on average, and was about as often too wide as too narrow.", "r²SCAN+U can choose the wrong magnetic order, or give one to a crystal that really has none."], "caution": "Some of these results are doubtful; see the notes after them.", "values": {"surface_energy_J_per_m2": 0.54, "ionisation_energy_eV": 6.9, "electron_affinity_eV": 3.62, "gap_at_face_eV": 2.97, "empty_surface_states_below_conduction_bottom_eV": 0.31, "tensile_surface_stress_averaged_over_directions_N_per_m": 0.8, "outer_atoms_move_out_from_slab_middle_A": {"O": 0.17}, "moment_within_spheres_of_topmost_atoms_μB": {"Fe": 3.39}, "their_moment_within_spheres_in_the_crystal_μB": {"Fe": 3.46}}, "structure": {"cell": {"a": 5.274, "b": 8.015, "c": 6.606}, "sites": [["Fe", "4a", 0, 0, 0], ["S", "4c", 0, 0.349, 0.25], ["O", "8f", 0, 0.2483, 0.0651], ["O", "8g", 0.2312, 0.4571, 0.25]], "relaxed_in": "r²SCAN+U (U = 2.5 eV on Fe)", "starting_structure": "a calculated one from the Materials Project", "slab": {"atoms": 144, "thickness_A": 15.9, "surface_cell": {"a": 9.59, "b": 11.65, "gamma": 71.0}}}, "ground_state": {"method": "r²SCAN+U", "program": "dft", "energy_above_hull_meV_per_atom": 0, "magnetic_order": "antiferromagnetic"}, "notes_on_the_results": {"notes": ["A calculation of the band edges in HSE06 failed.", "In the slab's middle, the orbitals that have a U started from the crystal's own filling. Near its faces they went on from a thinner slab's, which had started from that too. The free atoms were slightly shaken. Some or all of the outer Fe ions ended in another filling than the crystal's. The outer ions' other fillings weren't searched, and one may lie lower.", "Another cut of this face, which the learned potential puts about as low or lower, wasn't calculated to the end or failed a check."]}, "run_times": {"this_property": ["The learned potential PET-OMat, first guess at the structure, which DFT may not use (24 atoms): 10 s on 4 vCPUs (Intel Xeon).", "The learned potential PET-OMat, screening and relaxations of candidate slabs, 4 runs: from 1.7 min (at most 96 atoms, 1 face) to 6.0 min (at most 200 atoms, 4 faces) on 16 vCPUs (Intel Xeon), summing to 15 min.", "r²SCAN+U relaxation in a fixed cell, 12 runs (spin-polarised): from 53 s (24 atoms, 72 k-points, 6 steps) to 10 min (96 atoms, 4 k-points, cell with vacuum, 8 steps) on 16 vCPUs (AMD EPYC), summing to 57 min.", "r²SCAN+U single point (24 atoms, 60 k-points, spin-polarised): 33 s on 4 vCPUs (AMD EPYC).", "r²SCAN+U single point, 16 runs (spin-polarised): from 11 s (24 atoms, 72 k-points) to 4.9 min (144 atoms, 6 k-points, cell with vacuum) on 16 vCPUs (AMD EPYC), summing to 33 min.", "r²SCAN+U single point with band energies, 5 runs (spin-polarised, cell with vacuum): from 6.2 min (144 atoms, 6 k-points, bands at 17 k-points) to 8.4 min (144 atoms, 6 k-points, bands at 14 k-points) on 16 vCPUs (AMD EPYC), summing to 36 min.", "r²SCAN+U single point with band energies, 2 runs (24 atoms, bands at 1 k-point, spin-polarised): 15 s (24 k-points) and 17 s (36 k-points) on 4 vCPUs (AMD EPYC).", "r²SCAN+U relaxation in a fixed cell (96 atoms, 4 k-points, spin-polarised, cell with vacuum, 5 steps): 39 min on 16 vCPUs (AMD EPYC).", "HSE06 single point with band energies (24 atoms, 24 k-points, bands at 1 k-point, spin-polarised): 55 s on 16 vCPUs (AMD EPYC).", "HSE06 single point, with its SCF unconverged, 3 runs (96 atoms, 4 k-points, spin-polarised, cell with vacuum): 24 to 39 min each on 32 vCPUs (AMD EPYC), summing to 88 min.", "HSE06 single point, with its SCF unconverged, 2 runs (72 atoms, 4 k-points, spin-polarised, cell with vacuum): 18 to 20 min each on 16 vCPUs (AMD EPYC).", "HSE06 single point, unfinished (96 atoms, 4 k-points, spin-polarised, cell with vacuum): 5.0 h on 32 vCPUs (AMD EPYC).", "HSE06 single point, unfinished, 2 runs (72 atoms, 4 k-points, spin-polarised, cell with vacuum): 5.0 h each on 16 vCPUs (AMD EPYC).", "Together these used 426 vCPU-hours.", "These runs were for 5 cuts of its faces together."]}}